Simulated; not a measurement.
{"series": "The ions of RuH₃₋ₙFₙ, in the gas", "what_changes": "the number of H ligands that F replaces, n", "about": "These values are gathered from the members' own records, and the series may have further members that aren't given here. A pair of members is compared in the methods that have both. The methods disagree on it if two put it in opposite orders, each by more than any stated margin, and it's otherwise too close to tell if one is within that margin. Signs are counted likewise. A percentage is null where the mean size is within the margin. Agreement between methods doesn't show that they're right.", "quantities": [{"quantity": "the vertical ionisation energy, in eV", "methods_and_checks": ["Single points in PySCF, in a triple-zeta basis with diffuse functions (quadruple zeta for CCSD(T)), on ωB97X-D3(BJ) structures, with a shared spin–orbit shift and, unless the value is vertical, zero-point energy. A member may never have been made. The check that follows covers only the members that are marked as within it. On 24 measured vertical ionisation energies of transition metals' compounds (d⁰ and d¹⁰ halides and oxides, metallocenes and two carbonyls), ωB97M-V is off by a mean of 0.22 eV (2.3%), which passes the limit of 5% that was set beforehand, as do its trends."], "members": [{"member": "RuH3", "ωB97M-V": 8.92, "PBE0-D3(BJ)": 8.84, "r²SCAN-D4": 8.85, "B2GP-PLYP-D3(BJ)": 8.89, "CCSD(T)": 8.86}, {"member": "RuH2F", "note": "The methods disagree on the spin of RuH2F: in CCSD(T) the quartet, at the anion's structure, is 0.06 eV below the relaxed doublet that is given, in electronic energy. One start of RuH2F rearranged or fell apart, and ended 0.3 eV lower in the search's def2-SVP. The values are for the intact form.", "ωB97M-V": 9.43, "PBE0-D3(BJ)": 9.28, "r²SCAN-D4": 9.14, "B2GP-PLYP-D3(BJ)": 9.31, "CCSD(T)": 9.28}, {"member": "RuHF2", "ωB97M-V": 10.87, "PBE0-D3(BJ)": 10.67, "r²SCAN-D4": 10.42, "B2GP-PLYP-D3(BJ)": 10.73, "CCSD(T)": 10.71}, {"member": "RuF3", "ωB97M-V": 11.12, "PBE0-D3(BJ)": 10.87, "r²SCAN-D4": 10.43, "B2GP-PLYP-D3(BJ)": 10.84, "CCSD(T)": 10.9}], "agreement": {"margin": 0.05, "all methods": {"on_each_member's_sign": {"agree": 4, "disagree": 0}, "on_each_pair's_order": {"agree": 5, "disagree": 0, "too_close_to_tell": 1}}, "PBE0-D3(BJ) against ωB97M-V": {"on_each_member's_sign": {"agree": 4, "disagree": 0}, "on_each_pair's_order": {"agree": 6, "disagree": 0}, "mean_difference": -0.17, "mean_absolute_difference_as_percent_of_the_mean_size": 1.7, "mean_absolute_difference_in_changes_between_members_as_percent_of_their_mean_size": 7.0}, "r²SCAN-D4 against ωB97M-V": {"on_each_member's_sign": {"agree": 4, "disagree": 0}, "on_each_pair's_order": {"agree": 5, "disagree": 0, "too_close_to_tell": 1}, "mean_difference": -0.375, "mean_absolute_difference_as_percent_of_the_mean_size": 3.7, "mean_absolute_difference_in_changes_between_members_as_percent_of_their_mean_size": 25.1}, "B2GP-PLYP-D3(BJ) against ωB97M-V": {"on_each_member's_sign": {"agree": 4, "disagree": 0}, "on_each_pair's_order": {"agree": 6, "disagree": 0}, "mean_difference": -0.142, "mean_absolute_difference_as_percent_of_the_mean_size": 1.4, "mean_absolute_difference_in_changes_between_members_as_percent_of_their_mean_size": 9.6}, "CCSD(T) against ωB97M-V": {"on_each_member's_sign": {"agree": 4, "disagree": 0}, "on_each_pair's_order": {"agree": 6, "disagree": 0}, "mean_difference": -0.147, "mean_absolute_difference_as_percent_of_the_mean_size": 1.5, "mean_absolute_difference_in_changes_between_members_as_percent_of_their_mean_size": 6.1}}}, {"quantity": "the adiabatic ionisation energy, in eV", "methods_and_checks": ["Single points in PySCF, in a triple-zeta basis with diffuse functions (quadruple zeta for CCSD(T)), on ωB97X-D3(BJ) structures, with a shared spin–orbit shift and, unless the value is vertical, zero-point energy. A member may never have been made. Each ion has the lowest form that any start reached. Other isomers weren't searched for, and may lie lower. The check that follows covers only the members that are marked as within it. On 23 measured adiabatic ionisation energies of transition metals' compounds (small oxides, carbonyls, Cp compounds and three monofluorides), ωB97M-V is off by a mean of 0.22 eV (2.9%), which passes the limit of 5% that was set beforehand, as do its trends."], "members": [{"member": "RuH3", "note": "RuH3⁺ has 1 new H–H contact at a bonding distance (0.88 Å). So this value isn't comparable with an intact ion's.", "ωB97M-V": 7.67, "PBE0-D3(BJ)": 7.73, "r²SCAN-D4": 7.98, "B2GP-PLYP-D3(BJ)": 7.74, "CCSD(T)": 7.8}, {"member": "RuH2F", "note": "The methods disagree on the spin of RuH2F: in CCSD(T) the quartet, at the anion's structure, is 0.06 eV below the relaxed doublet that is given, in electronic energy. RuH2F⁺ has 1 new H–H contact at a bonding distance (0.77 Å). So this value isn't comparable with an intact ion's. One start of RuH2F rearranged or fell apart, and ended 0.3 eV lower in the search's def2-SVP. The values are for the intact form.", "ωB97M-V": 8.35, "PBE0-D3(BJ)": 8.28, "r²SCAN-D4": 8.45, "B2GP-PLYP-D3(BJ)": 8.18, "CCSD(T)": 8.24}, {"member": "RuHF2", "ωB97M-V": 10.57, "PBE0-D3(BJ)": 10.54, "r²SCAN-D4": 10.33, "B2GP-PLYP-D3(BJ)": 10.57, "CCSD(T)": 10.65}, {"member": "RuF3", "note": "The methods disagree on the spin of RuF3⁺: the quintet is lower in PBE0-D3(BJ) and r²SCAN-D4, by up to 0.10 eV. The relaxed RuF3⁺ is taken as the triplet in every method.", "ωB97M-V": 10.71, "PBE0-D3(BJ)": 10.6, "r²SCAN-D4": 10.34, "B2GP-PLYP-D3(BJ)": 10.59, "CCSD(T)": 10.69}], "agreement": {"margin": 0.05, "all methods": {"on_each_member's_sign": {"agree": 4, "disagree": 0}, "on_each_pair's_order": {"agree": 5, "disagree": 0, "too_close_to_tell": 1}}, "PBE0-D3(BJ) against ωB97M-V": {"on_each_member's_sign": {"agree": 4, "disagree": 0}, "on_each_pair's_order": {"agree": 6, "disagree": 0}, "mean_difference": -0.0375, "mean_absolute_difference_as_percent_of_the_mean_size": 0.7, "mean_absolute_difference_in_changes_between_members_as_percent_of_their_mean_size": 4.9}, "r²SCAN-D4 against ωB97M-V": {"on_each_member's_sign": {"agree": 4, "disagree": 0}, "on_each_pair's_order": {"agree": 5, "disagree": 0, "too_close_to_tell": 1}, "mean_difference": -0.05, "mean_absolute_difference_as_percent_of_the_mean_size": 2.7, "mean_absolute_difference_in_changes_between_members_as_percent_of_their_mean_size": 21.0}, "B2GP-PLYP-D3(BJ) against ωB97M-V": {"on_each_member's_sign": {"agree": 4, "disagree": 0}, "on_each_pair's_order": {"agree": 5, "disagree": 0, "too_close_to_tell": 1}, "mean_difference": -0.055, "mean_absolute_difference_as_percent_of_the_mean_size": 1.0, "mean_absolute_difference_in_changes_between_members_as_percent_of_their_mean_size": 7.4}, "CCSD(T) against ωB97M-V": {"on_each_member's_sign": {"agree": 4, "disagree": 0}, "on_each_pair's_order": {"agree": 5, "disagree": 0, "too_close_to_tell": 1}, "mean_difference": 0.02, "mean_absolute_difference_as_percent_of_the_mean_size": 0.9, "mean_absolute_difference_in_changes_between_members_as_percent_of_their_mean_size": 7.2}}}, {"quantity": "the adiabatic electron affinity, in eV", "methods_and_checks": ["Single points in PySCF, in a triple-zeta basis with diffuse functions (quadruple zeta for CCSD(T)), on ωB97X-D3(BJ) structures, with a shared spin–orbit shift and, unless the value is vertical, zero-point energy. A member may never have been made. Each ion has the lowest form that any start reached. Other isomers weren't searched for, and may lie lower. The check that follows covers only the members that are marked as within it. On 36 measured adiabatic electron affinities of transition metals' compounds (mostly oxides and carbonyls, with only two halides), ωB97M-V is off by a mean of 0.20 eV (9.8%), which passes the limit of 12% that was set beforehand, as do its trends."], "members": [{"member": "RuH3", "note": "The triplet of RuH3⁻ lies too close to its singlet to be sure of its spin.", "ωB97M-V": 1.04, "PBE0-D3(BJ)": 0.93, "r²SCAN-D4": 1.0, "B2GP-PLYP-D3(BJ)": 1.0, "CCSD(T)": 1.1}, {"member": "RuH2F", "note": "The methods disagree on the spin of RuH2F: in CCSD(T) the quartet, at the anion's structure, is 0.06 eV below the relaxed doublet that is given, in electronic energy. One start of RuH2F rearranged or fell apart, and ended 0.3 eV lower in the search's def2-SVP. The values are for the intact form.", "ωB97M-V": 2.07, "PBE0-D3(BJ)": 2.01, "r²SCAN-D4": 2.02, "B2GP-PLYP-D3(BJ)": 2.17, "CCSD(T)": 2.19}, {"member": "RuHF2", "ωB97M-V": 2.02, "PBE0-D3(BJ)": 1.85, "r²SCAN-D4": 1.82, "B2GP-PLYP-D3(BJ)": 1.95, "CCSD(T)": 2.0}, {"member": "RuF3", "ωB97M-V": 2.99, "PBE0-D3(BJ)": 2.79, "r²SCAN-D4": 2.67, "B2GP-PLYP-D3(BJ)": 3.02, "CCSD(T)": 3.11}], "agreement": {"margin": 0.05, "all methods": {"on_each_member's_sign": {"agree": 4, "disagree": 0}, "on_each_pair's_order": {"agree": 5, "disagree": 0, "too_close_to_tell": 1}}, "PBE0-D3(BJ) against ωB97M-V": {"on_each_member's_sign": {"agree": 4, "disagree": 0}, "on_each_pair's_order": {"agree": 5, "disagree": 0, "too_close_to_tell": 1}, "mean_difference": -0.135, "mean_absolute_difference_as_percent_of_the_mean_size": 6.7, "mean_absolute_difference_in_changes_between_members_as_percent_of_their_mean_size": 8.1}, "r²SCAN-D4 against ωB97M-V": {"on_each_member's_sign": {"agree": 4, "disagree": 0}, "on_each_pair's_order": {"agree": 5, "disagree": 0, "too_close_to_tell": 1}, "mean_difference": -0.153, "mean_absolute_difference_as_percent_of_the_mean_size": 7.5, "mean_absolute_difference_in_changes_between_members_as_percent_of_their_mean_size": 16.8}, "B2GP-PLYP-D3(BJ) against ωB97M-V": {"on_each_member's_sign": {"agree": 4, "disagree": 0}, "on_each_pair's_order": {"agree": 5, "disagree": 0, "too_close_to_tell": 1}, "mean_difference": 0.005, "mean_absolute_difference_as_percent_of_the_mean_size": 3.0, "mean_absolute_difference_in_changes_between_members_as_percent_of_their_mean_size": 9.8}, "CCSD(T) against ωB97M-V": {"on_each_member's_sign": {"agree": 4, "disagree": 0}, "on_each_pair's_order": {"agree": 5, "disagree": 0, "too_close_to_tell": 1}, "mean_difference": 0.07, "mean_absolute_difference_as_percent_of_the_mean_size": 3.9, "mean_absolute_difference_in_changes_between_members_as_percent_of_their_mean_size": 8.1}}}, {"quantity": "the peak of the total cross section for ionisation by electrons, in Å²", "methods_and_checks": ["The binary-encounter-Bethe (BEB) model, on PySCF's Hartree–Fock orbitals with its threshold moved to DFT's ionisation energy, or on G₀W₀'s levels from ωB97X-D3(BJ). Both have core potentials beyond Ne. On 1 measured peak cross section of a transition metal's compound, BEB on Hartree–Fock's levels is off by 0.30 Å² (2.0%), but that is too few to judge."], "members": [{"member": "RuH3", "BEB on Hartree–Fock's levels": 7.29, "BEB on G₀W₀'s levels": 8.27}, {"member": "RuH2F", "note": "The methods disagree on the spin of RuH2F: in CCSD(T) the quartet, at the anion's structure, is 0.06 eV below the relaxed doublet that is given, in electronic energy. One start of RuH2F rearranged or fell apart, and ended 0.3 eV lower in the search's def2-SVP. The values are for the intact form.", "BEB on Hartree–Fock's levels": 6.8, "BEB on G₀W₀'s levels": 8.31}, {"member": "RuHF2", "BEB on Hartree–Fock's levels": 6.55, "BEB on G₀W₀'s levels": 8.13}, {"member": "RuF3", "BEB on Hartree–Fock's levels": 6.84, "BEB on G₀W₀'s levels": 8.69}], "agreement": {"BEB on G₀W₀'s levels against BEB on Hartree–Fock's levels": {"on_each_member's_sign": {"agree": 4, "disagree": 0}, "on_each_pair's_order": {"agree": 4, "disagree": 2}, "mean_difference": 1.48, "mean_absolute_difference_as_percent_of_the_mean_size": 21.5, "mean_absolute_difference_in_changes_between_members_as_percent_of_their_mean_size": 118.6}}}, {"quantity": "the mean static electronic polarisability, in Å³", "methods_and_checks": ["ωB97M-V without its VV10 term, in PySCF, with all electrons in x2c-TZVPPall and diffuse functions. The polarisability is the electronic part alone, from the dipole in small static fields. The check that follows covers only the members that are marked as within it. On 16 measured polarisabilities (of hydrides, halides, three metallocenes and OsO4), ωB97M-V is off by a mean of 0.31 Å³ (3.6%), which passes the limit of 6% that was set beforehand, as do its trends."], "members": [{"member": "RuH3", "ωB97M-V": 6.18}, {"member": "RuH2F", "note": "The methods disagree on the spin of RuH2F: in CCSD(T) the quartet, at the anion's structure, is 0.06 eV below the relaxed doublet that is given, in electronic energy. One start of RuH2F rearranged or fell apart, and ended 0.3 eV lower in the search's def2-SVP. The values are for the intact form.", "ωB97M-V": 5.75}, {"member": "RuHF2", "ωB97M-V": 5.23}, {"member": "RuF3", "ωB97M-V": 5.25}]}]}